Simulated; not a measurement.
{"formula": "AgCrO3F", "space_group": "C2/m", "property": "relaxed structure and formation energy", "method": {"name": "r²SCAN", "program": "dft", "known_error": "On layered and molecular crystals in our tests, it missed measured formation enthalpies by 0.09 eV per atom on average, and without dispersion forces made volumes 4% too large. Its competing phases and elements may have used any of our builds. Put on one zero, their energies agreed within 0.13 meV per atom in nine of ten, but about one magnetic run in fifty ended in another state."}, "notes": ["The hull is built from a list of measured and predicted phases of these elements, in the same method. Most of those were relaxed by a learned potential and then loosely by DFT, which in a few left the potential's cell as it was.", "In our tests the cohesive energies of 22 transition metals missed by 0.4 eV per atom on average, and a compound carries its elements' errors in proportion.", "A label such as O1 counts that element's sites, in the structure's order.", "Our list of phases has no other structure of this formula, so none was compared.", "The gap in r²SCAN is typically 20 to 30% too narrow, by our tests."], "caution": "Some of these results are doubtful; see the notes after them.", "structure": {"cell": {"a": 9.501, "b": 7.634, "c": 4.923, "beta": 98.61}, "sites": [["Ag", "4g", 0, 0.2331, 0], ["Cr", "4i", 0.2873, 0, 0.39], ["O", "4i", 0.1197, 0, 0.2633], ["O", "8j", 0.1378, 0.3269, 0.7064], ["F", "4i", 0.3155, 0, 0.7504]], "relaxed_in": "r²SCAN", "before_relaxation": {"source": "a calculated one from the Open Quantum Materials Database", "space_group": "C2/m", "cell": {"a": 8.687, "b": 7.632, "c": 4.705, "beta": 95.79}, "sites": [["Ag", "4g", 0, 0.2404, 0], ["Cr", "4i", 0.2712, 0, 0.4265], ["O", "4i", 0.0923, 0, 0.278], ["O", "8j", 0.1398, 0.3253, 0.6698], ["F", "4i", 0.287, 0, 0.8067]]}}, "values": {"formation_energy_eV_per_atom": -1.554, "energy_above_hull_meV_per_atom": 18, "cohesive_energy_eV_per_atom": 4.18, "band_gap_eV": 1.66, "gap_is_direct": false, "least_direct_gap_eV": 1.73, "density_g_per_cm3": 4.27, "volume_Å3_per_atom": 14.71, "magnetic_order": "none", "dimensions_of_bonding": 2, "is_polar": false, "nearest_neighbours_Å": {"Cr–O": 1.61, "Cr–F": 1.75, "Ag–O": 2.21}, "neighbours": {"Ag": "4 O (2 at 2.21 and 2 at 2.39 Å) and 2 F at 2.84 Å", "Cr": "3 O (2 at 1.61 and 1 at 1.62 Å) and 1 F at 1.75 Å [CrO₃F tetrahedron]", "O1": "1 Cr at 1.62 Å and 2 Ag at 2.39 Å", "O2": "1 Cr at 1.61 Å and 1 Ag at 2.21 Å (Cr–O–Ag 142°)", "F": "1 Cr at 1.75 Å and 2 Ag at 2.84 Å"}, "shortest_distances_of_other_pairs_Å": {"Ag–Ag": 3.56, "Ag–Cr": 3.57}, "lowest_mixture_of_other_formulas": [{"formula": "Ag2Cr2O7", "space_group": "P-1", "share_of_atoms": 0.688, "formation_energy_eV_per_atom": -1.38, "structure_is_from": "the Materials Project"}, {"formula": "Ag2CrF5", "space_group": "C2/c", "share_of_atoms": 0.167, "formation_energy_eV_per_atom": -2.17, "structure_is_from": "Alexandria"}, {"formula": "CrF3", "space_group": "R-3c", "share_of_atoms": 0.083, "formation_energy_eV_per_atom": -3.105, "structure_is_from": "the Materials Project"}, {"formula": "O2", "space_group": "C2/m", "share_of_atoms": 0.062, "formation_energy_eV_per_atom": -0.028, "structure_is_from": "the Materials Project"}], "energy_above_that_mixture_meV_per_atom": 18}, "notes_on_the_results": {"notes": ["DFT reaches this structure both by itself and after a learned potential has taken the relaxation's first steps. No distortion of lower symmetry was looked for, except any that an order of spins or orbitals brings, so the crystal may be unstable against one.", "The crystal's relaxation moved far from the starting structure.", "Through its 4 O and 2 F, Ag shares edges with 2 Ag, and corners with 6 Cr. Through its 3 O and 1 F, Cr shares corners with 6 Ag.", "The strongest bonds, judged by their lengths, form layers, and the shortest contact between those is Ag–F at 2.84 Å.", "The formation energy is relative to fcc Ag, antiferromagnetic bcc Cr, O₂ molecules and F₂ molecules.", "No lower state came from starting with parallel or opposed spins.", "The band gap is indirect, from a point near k = (0.83, 0, 0.18) to the zone-boundary point k = (0, 0, 0.5). The least direct gap lies at the zone-boundary point k = (1, 0, −0.5). Here k is in the reciprocal axes of the conventional cell."]}, "run_times": {"relaxation_and_ground_state": ["The learned potential PET-OMat, first guess at the structure, which DFT may not use (12 atoms): 9 s on 4 vCPUs (Intel Xeon).", "r²SCAN single point, 6 runs (12 atoms): from 6 s (32 k-points, light settings) to 22 s (120 k-points, spin-polarised, light settings) on 4 vCPUs (AMD EPYC), summing to 86 s.", "r²SCAN single point, 3 runs (24 atoms, 60 k-points, spin-polarised, light settings): 10 to 13 s each on 16 vCPUs (AMD EPYC), summing to 35 s.", "r²SCAN relaxation, 4 runs (12 atoms): from 9 s (54 k-points, 2 steps) to 33 s (48 k-points, 10 steps) on 4 vCPUs (AMD EPYC), summing to 81 s.", "r²SCAN relaxation (12 atoms, 216 k-points, 2 steps): 9 s on 16 vCPUs (AMD EPYC).", "r²SCAN single point with band energies (12 atoms, 54 k-points, bands at 126 k-points): 11 s on 16 vCPUs (AMD EPYC).", "r²SCAN single point with band energies, 2 runs (12 atoms, 54 k-points): 9 s (bands at 10 k-points) and 18 s (bands at 48 k-points) on 4 vCPUs (AMD EPYC).", "Together these used 28 vCPU-minutes."]}}